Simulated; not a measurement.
{"formula": "MgZn3S4", "space_group": "I-42m", "property": "point defect", "of": {"defect": "interstitial S"}, "method": {"name": "HSE06 supercell at one k-point, with the atoms held where r²SCAN left them after a search in PBEsol, and corrected for its size", "program": "VASP 6.6.1, with our DFT code for the band gap and the permittivities, and pydefect 0.10.1 for the correction"}, "notes": ["Charges from +2 to −2 were calculated, in a supercell of 48 atoms whose images lie 10.2 Å apart. There, at one mean-value k-point, away from Γ, VASP relaxed 16 defect structures with PBEsol, and then, with r²SCAN, the best at each charge that the defect held. A relaxation stops, often at its first step in the second functional, once it is predicted to gain under 4 meV more in the first or 8 meV in the second, and that gain is counted. One that runs out of steps may have up to 50 meV left. The size correction (after Kumagai and Oba) uses a static permittivity of 7.9 to 8.0 by axis.", "VASP then ran HSE06 on six of the defect's structures and on the perfect cell, with the atoms held. Those are the states that were stable in r²SCAN or might become so, and the hybrid hasn't tested any other charge. The valence-band top is the perfect cell's highest level, moved by r²SCAN's step from its k-point to the true top, and the gap of 3.6 eV is HSE06's by our DFT code.", "Each charge's spin was chosen at a k-point that splits degenerate levels, and in PBEsol unless another came close there, so a higher one may be the true one. Only its likeliest places were calculated, so a lower one may have been missed. Only the nearest neighbours are listed, so longer bonds may be left out.", "The remaining notes are on the crystal's structure and ground state.", "The gap in r²SCAN is typically 20 to 30% too narrow, by our tests."], "caution": "Some of these results are doubtful; see the notes after them.", "structure": {"cell": {"a": 5.459, "c": 10.907}, "sites": [["Mg", "2a", 0, 0, 0], ["Zn", "2b", 0, 0, 0.5], ["Zn", "4d", 0, 0.5, 0.25], ["S", "8i", 0.2423, 0.2423, 0.3718]], "relaxed_in": "r²SCAN", "starting_structure": "a calculated one from the Alexandria database"}, "values": {"host_band_gap_eV": 3.62, "stable_charges": [2, 1, 0, -2], "transition_levels": [{"charges": "+2/+1", "above_valence_band_eV": 0.42, "below_conduction_band_eV": 3.19}, {"charges": "+1/0", "above_valence_band_eV": 0.46, "below_conduction_band_eV": 3.16}, {"charges": "0/-2", "above_valence_band_eV": 3.38, "below_conduction_band_eV": 0.24}]}, "ground_state": {"method": "r²SCAN", "program": "our DFT code", "energy_above_hull_meV_per_atom": 17, "magnetic_order": "none"}, "notes_on_the_results": {"notes": ["As the Fermi level rises through the gap, the defect's charge goes from +2 to +1, then 0, then −2. (+2/+1) lies 0.42 eV above the valence-band top and 3.19 eV below the conduction-band bottom. (+1/0) lies 0.46 eV above the valence-band top and 3.16 eV below the conduction-band bottom. (0/−2) lies 3.38 eV above the valence-band top and 0.24 eV below the conduction-band bottom. It takes more than one electron at once (negative U), and there the charge −1 lies 0.41 eV higher.", "Counting from the valence-band top, the study from r²SCAN's energies, in the same gap, has (+2/+1) at 0.26 eV; (+1/0) at 0.55 eV; (0/−2) at 3.36 eV.", "At a charge of −2, it has 2 Mg at 2.47 Å, 4 Zn at 2.46 to 2.60 Å and 4 S at 2.86 to 2.90 Å. At a charge of 0, it has 1 S at 2.09 Å, 1 Zn at 2.23 Å and 1 Mg at 2.51 Å, and one S atom has moved 0.9 Å away from it. At a charge of +1, with one unpaired electron and 75% of the atoms' spin on two S, it has 1 S at 2.01 Å and 1 Zn at 2.29 Å, and one S atom has moved 0.8 Å away from it. At a charge of +2, it has 2 S at 2.10 Å and 1 Zn at 2.34 Å, and one Zn atom has moved 1.3 Å away from it.", "That near the conduction-band bottom, and at so high a charge, (0/−2) may not lie in the gap at all, given the error of the correction for the cell's size.", "The charge +1 is stable by only 0.02 eV, which is within this method's error, so it may not be stable at all. HSE06 often makes so wide a gap too narrow, by a few tenths of an eV or, in the widest, by over 2 eV, so levels may lie further from one edge or both than is given, and one just inside the true gap may be missed."], "on_the_method": {"known_error": "This sort of defect wasn't checked systematically, but donors' levels deeper than 0.1 eV were 0.3 eV from measured ones on average, and anion vacancies' 0.5 eV."}}, "run_times": {"this_property": ["Our DFT code, r²SCAN single point (8 atoms, 75 k-points): 7 s on 4 vCPUs (AMD EPYC).", "Our DFT code, HSE06 single point (8 atoms, 75 k-points): 20 s on 16 vCPUs (AMD EPYC).", "Our DFT code, r²SCAN single point with band energies (8 atoms, 147 k-points, bands at 4 k-points): 10 s on 4 vCPUs (AMD EPYC).", "Our DFT code, r²SCAN DFPT Γ-point phonons, permittivity and Born charges with their ground state (8 atoms, 5×5×5 k-mesh, further k-points of its own for the field's response): 21 s on 16 vCPUs (AMD EPYC).", "pydefect, finite-size charge corrections, 27 runs: 1 to 5 s each on 4 vCPUs, summing to 69 s.", "Its runs, timed or not, include those on the perfect crystal, and the semilocal search for the defect's structures."]}}